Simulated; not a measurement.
{"formula": "C20H36BrCuN4", "space_group": "I-4m2", "property": "electric field gradients and quadrupole couplings", "method": {"name": "r²SCAN+rVV10", "program": "dft", "known_error": "In our tests on 74 crystals, 83 quadrupole couplings of various elements lay typically 10% from the measured ones, and within 25% four times in five, though small ones can be far off."}, "notes": ["The gradients are for atoms at rest. Vzz is the tensor's principal value of largest size. A coupling is the size of eQVzz/h, for the isotope's tabulated quadrupole moment Q (Stone, IAEA, INDC(NDS)-0833, 2021). A site's number counts its element's sites in the structure's order.", "Our tests had no ²H, and no ¹⁴N in a molecule. Where water or a CH₃, NH₃ or NH₄ group turns, a measured coupling is an average, and can be far smaller.", "The remaining notes are on the crystal's structure and ground state.", "r²SCAN+rVV10 puts Cu's and Ag's filled d levels too high, so such a compound's gap is typically 0.6 to 1.1 eV too narrow, and can close."], "structure": {"cell": {"a": 15.107, "c": 5.504}, "sites": [["N", "8i", 0.1694, 0, 0.3079], ["H", "8i", 0.3902, 0, 0.336], ["H", "16j", 0.0585, 0.3224, 0.8727], ["H", "16j", 0.0847, 0.2041, 0.2771], ["H", "16j", 0.081, 0.3214, 0.3126], ["H", "16j", 0.1425, 0.2556, 0.5208], ["Cu", "2a", 0, 0, 0], ["C", "8i", 0.1042, 0, 0.1963], ["C", "8i", 0.2532, 0, 0.4337], ["C", "8i", 0.3265, 0, 0.2427], ["C", "16j", 0.083, 0.2582, 0.4085], ["Br", "2c", 0, 0.5, 0.25]], "relaxed_in": "r²SCAN+rVV10", "starting_structure": "a measured one from the Crystallography Open Database"}, "values": {"sites": {"N": {"Vzz_1e21_V_per_m2": 0.36, "asymmetry": 0.52, "isotope": "14N", "quadrupole_coupling_size_MHz": 0.177, "highest_NQR_line_MHz": 0.156}, "H1": {"Vzz_1e21_V_per_m2": 2.64, "asymmetry": 0.03, "isotope": "2H", "quadrupole_coupling_size_MHz": 0.182, "highest_NQR_line_MHz": 0.138}, "H2": {"Vzz_1e21_V_per_m2": 2.84, "asymmetry": 0.03, "isotope": "2H", "quadrupole_coupling_size_MHz": 0.196, "highest_NQR_line_MHz": 0.149}, "H3": {"Vzz_1e21_V_per_m2": 2.78, "asymmetry": 0.04, "isotope": "2H", "quadrupole_coupling_size_MHz": 0.192, "highest_NQR_line_MHz": 0.146}, "H4": {"Vzz_1e21_V_per_m2": 2.69, "asymmetry": 0.03, "isotope": "2H", "quadrupole_coupling_size_MHz": 0.186, "highest_NQR_line_MHz": 0.141}, "H5": {"Vzz_1e21_V_per_m2": 2.82, "asymmetry": 0.04, "isotope": "2H", "quadrupole_coupling_size_MHz": 0.195, "highest_NQR_line_MHz": 0.148}, "Cu": {"Vzz_1e21_V_per_m2": -0.117, "asymmetry": 0.0, "Vzz_axis": "along c", "isotope": "63Cu", "quadrupole_coupling_size_MHz": 0.622, "highest_NQR_line_MHz": 0.311}, "C1": {"Vzz_1e21_V_per_m2": -6.03, "asymmetry": 0.01}, "C2": {"Vzz_1e21_V_per_m2": 4.45, "asymmetry": 0.07}, "C3": {"Vzz_1e21_V_per_m2": 1.34, "asymmetry": 0.56}, "C4": {"Vzz_1e21_V_per_m2": 1.11, "asymmetry": 0.54}, "Br": {"Vzz_1e21_V_per_m2": -2.19, "asymmetry": 0.0, "isotope": "79Br", "quadrupole_coupling_size_MHz": 16.4, "highest_NQR_line_MHz": 8.19}}}, "ground_state": {"method": "r²SCAN+rVV10", "program": "dft", "energy_above_hull_meV_per_atom": 157, "magnetic_order": "none"}, "notes_on_the_results": {"notes": ["By Löwdin's projections, Cu's d orbitals hold 9.52 electrons, and dxy + dx²−y² − (dxz + dyz)/2 − dz² is −0.01, with z along the axis of Vzz. These counts move charge from anions to cations, so they compare only between sites with like neighbours, and to about 0.03 electron. A positive imbalance makes Vzz more positive, but uneven p orbitals, which aren't counted, often outweigh it."]}, "run_times": {"this_property": ["r²SCAN+rVV10 single point with electric field gradients (62 atoms, 81 k-points): 33 s on 16 vCPUs (Intel Xeon).", "r²SCAN+rVV10 single point (62 atoms, 81 k-points): 48 s on 16 vCPUs (Intel Xeon).", "Together these used 22 vCPU-minutes."]}}